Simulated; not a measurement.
{"formula": "ScNi2B4", "space_group": "Immm", "property": "orbital make-up of the electronic states", "method": {"name": "r²SCAN, with Löwdin's projections of the states", "program": "our DFT code", "known_error": "In our tests on 61 crystals, our DFT code and VASP agreed within 0.05 eV on a centre and 1 point on a share nine times in ten, but another choice of orbitals often changes a share by 10 to 60% of itself, and typically moves a centre by 0.1 eV, or by 0.3 for an early metal's d and 0.7 for a metal's p."}, "notes": ["Our DFT code projects the states on free atoms' orbitals, made orthogonal by Löwdin's method, and our own script averages over energy, so counts and shares are approximate.", "A shell's centre is the mean energy of the middle 80% of its filled states, over all its element's atoms, and its marks are the means around their 10% and 90% points. Its count includes its share of the bonds, so a formally empty shell has one too.", "Energies are from the Fermi level, and states are counted down to −12 eV, or −17 for Sc 3d and B 2p. A shell may have gaps between its marks, so its centre is a mean and needn't be a level. Weight in a distant band can pull a mark far out, and the centre too.", "Densities of states are of both spins, and are converged to about 5%, except beside narrow peaks and in dips. Those at the Fermi level are averaged over about 0.1 eV, so beside a steep edge they take in its tail.", "The rest of the states lies in shells that aren't named, such as most elements' outer s, or in no orbital, as between the atoms. Most metals' empty p shells aren't projected on, so their neighbours' counts and shares take in part of that weight.", "The d shell of Sc is wide enough to take in part of the neighbours' states, so its weight in the filled states and at the Fermi level can be too high."], "caution": "The crystal's structure or ground state is in some doubt; see the notes after the results.", "values": {"filled_shells": {"Sc 3d": {"electrons_per_atom": 2.0, "centre_eV": -3.66, "lower_mark_eV": -9.3, "upper_mark_eV": -0.5}, "Ni 3d": {"electrons_per_atom": 8.7, "centre_eV": -2.8, "lower_mark_eV": -4.8, "upper_mark_eV": -1.3}, "B 2p": {"electrons_per_atom": 2.6, "centre_eV": -4.84, "lower_mark_eV": -9.3, "upper_mark_eV": -1.7}}, "states_at_the_fermi_level_per_eV_per_atom": 0.5, "mean_states_per_eV_per_atom_in_ranges_from_the_fermi_level": {"−1.5 to 0 eV": 0.39, "−0.3 to 0 eV": 0.36, "0 to 0.3 eV": 0.54, "0 to 1.5 eV": 0.33}, "shares_at_the_fermi_level_percent": {"Ni 3d": 47, "B 2p": 30, "Sc 3d": 16, "the rest": 7}, "states_at_the_fermi_level_per_eV_per_atom_of_its_element": {"Sc 3d": 0.57, "Ni 3d": 0.82, "B 2p": 0.27}}, "structure": {"cell": {"a": 3.031, "b": 3.252, "c": 12.468}, "sites": [["Sc", "2a", 0, 0, 0], ["Ni", "4j", 0.5, 0, 0.1905], ["B", "4i", 0, 0, 0.4244], ["B", "4j", 0.5, 0, 0.3528]], "relaxed_in": "r²SCAN", "starting_structure": "a calculated one from the Alexandria database"}, "ground_state": {"method": "r²SCAN", "program": "our DFT code", "energy_above_hull_meV_per_atom": 95, "magnetic_order": "ferromagnetic", "kind_of_order_is_decided_in_this_method": false}, "notes_on_the_results": {"notes": ["Within 1.5 eV of the Fermi level the density of states, per eV and atom and averaged over about 0.1 eV, is highest (1.16) at −1.45 eV. Within 1.5 eV of the Fermi level it is lowest (0.17) at −0.50 eV.", "The remaining notes are on the crystal's structure and ground state.", "DFT often gives a metal weak moments that the real one lacks, so this one's may not be real."]}, "run_times": {"this_property": ["Our DFT code, r²SCAN single point with density of states (7 atoms, 12×12×12 k-mesh, 22×22×22 k-mesh for the density of states, spin-polarised): 40 s on 16 vCPUs (AMD EPYC)."]}}